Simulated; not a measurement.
{"formula": "TaFe4Al", "space_group": "F-43m", "property": "magnetic ground state among collinear orders", "method": {"name": "r²SCAN", "program": "dft", "known_error": "On metals of V to Ni other than oxides and halides in our tests, it told rightly whether a magnet has a net moment or is an antiferromagnet in 82 of 96, made strong magnets' net moments 14% too large on average, and gave moments to 13 of 22 that have no magnetic order. Its competing phases and elements may have used any of our builds. Put on one zero, their energies agreed within 0.13 meV per atom in nine of ten, but about one magnetic run in fifty ended in another state."}, "notes": ["The moments are spins alone, and a site's is that within a sphere whose radius is about 0.4 of its atom's shortest bond.", "The values with spin–orbit coupling rest on a further run, with no atom moved and the spins started along c. All the others leave it out.", "The polarisation is averaged over about 0.1 eV.", "Moments that are too large can reverse the polarisation's sign, as they do in iron.", "r²SCAN puts the magnetic metals Cr, Fe and Co too low in energy beside many of their compounds, so one that has been made can seem unstable, most of all where that element is among its competing phases.", "In our tests r²SCAN made most magnetic metals' net moments too large, a few by over half. A weak moment can be several times too large, and even a large one may not be real.", "The magnetic orders were compared without spin–orbit coupling, which is strong on Ta, and can change which is lowest."], "caution": "Some of these results are doubtful; see the notes after them.", "structure": {"cell": {"a": 6.76}, "sites": [["Ta", "4a", 0, 0, 0], ["Fe", "16e", 0.6246, 0.6246, 0.6246], ["Al", "4c", 0.25, 0.25, 0.25]], "relaxed_in": "r²SCAN", "starting_structure": "a calculated one from the Alexandria database"}, "values": {"magnetic_order": "ferrimagnetic", "kind_of_order_is_decided_in_this_method": true, "net_moment_μB_per_formula_unit": 7.66, "magnetisation_T": 1.16, "site_moments_μB": {"Ta": -0.71, "Fe": 2.29, "Al": -0.1}, "spin_polarisation_at_fermi_level_percent": 19, "with_spin_orbit": {"sizes_of_spin_moments_μB": {"Ta": 0.7, "Fe": 2.27}, "net_spin_moment_μB_per_formula_unit": 7.61}, "without_it_on_the_same_k_points": {"sizes_of_spin_moments_μB": {"Ta": 0.71, "Fe": 2.28}, "net_spin_moment_μB_per_formula_unit": 7.6}, "list_of_orders": [{"order": "parallel spins on Fe with Ta opposed", "energy_meV_per_magnetic_atom": 0}, {"order": "spins opposed in half of the Fe–Fe pairs at 2.38 Å and none at 2.40 Å", "energy_meV_per_magnetic_atom": 113}, {"order": "spins opposed in none of the Fe–Fe pairs at 2.38 Å and half at 2.40 Å", "energy_meV_per_magnetic_atom": 137}, {"order": "spins opposed in 2/3 of the Fe–Fe pairs at 2.38 Å and none at 2.40 Å", "energy_meV_per_magnetic_atom": 166}]}, "ground_state": {"method": "r²SCAN", "program": "dft", "energy_above_hull_meV_per_atom": 47}, "notes_on_the_results": {"notes": ["By their coarse meshes of k-points, the list's energies can be several meV off.", "This is the lowest state found from 14 collinear starts. The list's distances and energies, per Fe, are from rougher runs with fewer k-points, on the structure relaxed from parallel spins. With the two compared states relaxed and with the full k-points, the best other state whose large spins aren't parallel lies 107 meV per Fe higher. The list leaves out further states, from +227 up."]}}